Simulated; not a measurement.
{"material": "amorphous SiO₂/largely crystalline HfO₂ with an oxide layer of 75% Be and 25% Ge", "family": "dipole layers between amorphous silica and largely crystalline hafnia", "design": {"dopant": "Be", "codopant": "Ge", "share": 25}, "added_cations_1e14_per_cm2": {"Be": 5.44, "Ge": 1.81}, "method": "Learned potentials made this structure. NEP89 quenched the two films, and PET-MAD relaxed them, and then, with every mass set to 25 u, melted the middle of the stack at 5000 K, held it at 3200 K for 4.5 ps, cooled it to 1400 K in 9 ps and then to 100 K, and relaxed it. r²SCAN at 500 eV (PAW, Γ point, dipole correction) then relaxed it for up to 12 steps, towards 0.12 eV/Å. Atoms tagged 0 stayed where the potentials put them, and those tagged 2 moved as one body. The undoped stacks' and crystalline oxides' values were calculated beforehand in the DFT code, with the same PAW files. A threshold shift is the vacuum step of a blank, which is the same stack with a layer of HfO₂, less this stack's.", "check_against_measurements": "This method missed its check: for six elements, differences between mean shifts were 0.32 V off, where 0.25 was allowed and predicting no change gives 0.44. That supports a large change's direction, and not its size. The other quantities are unchecked. No measured shift was compared for Be. No measured shift was compared for Ge.", "limits": "There is no silicon channel, gate metal or fixed charge, and the layer was put at the interface by hand. The potentials have no explicit long-range electrostatics. PET-MAD's energies favour large dipoles more than r²SCAN's do, so it probably exaggerates differences between layers. The slab's free faces can set its gap. The melt's height is fixed by an assumed volume for each oxide, which the added thickness mostly repeats.", "note": "This is one small glass. Its step scatters from glass to glass by 0.6 to 1.2 V, depending on the layer, so only the mean of many is a prediction. A state's shares are as the DFT code divides it among the atoms, and another division would give other shares.", "zero_of_the_shifts": "The blank only adds HfO₂ to HfO₂, which should shift nothing, yet its vacuum step lies 0.26 ± 0.05 V from that of the stack with no layer, for an unknown cause. So the zero of these shifts is unsure by about that much, and those from the blank were mostly more negative than the measured ones.", "threshold_shift_of_all_cells_V": {"mean": 0.095, "standard_error": 0.079, "cells": 124, "mean_from_the_stack_with_no_layer": 0.355}, "r2SCAN": {"vacuum_step_hafnia_less_silica_eV": -2.331, "slab_gap_eV": 3.593, "highest_filled_state_shares": {"O": 0.96, "Si": 0.03, "Hf": 0.01, "Be": 0.01, "Ge": 0.0}, "lowest_empty_state_shares": {"O": 0.5, "Si": 0.0, "Hf": 0.23, "Be": 0.01, "Ge": 0.26}, "threshold_shift_V": 0.425, "largest_force_left_eV_per_angstrom": 0.11, "dopants": {"Be": {"effective_coordination_number": 3.14, "oxygen_bond_angstrom": 1.589, "share_of_its_oxygens_on_Si": 0.71, "share_of_its_oxygens_on_Hf": 0.47}, "Ge": {"effective_coordination_number": 4.01, "oxygen_bond_angstrom": 1.807, "share_of_its_oxygens_on_Si": 0.11, "share_of_its_oxygens_on_Hf": 0.89}}, "Si_O_Si_bridges": 38, "oxygens_on_one_Si": 20, "O_O_bonds": 0}, "structure_from_the_learned_potentials": {"cell_angstrom": [10.5, 10.5, 28.0], "elements": "O O O O O Si O Si O O O O Si O Si O Si O Si O O O O Si O Si Si Si O Si O O O Si O Si Si O Si Si O O Si O O Si O Si O O O O O O O Si Si O O O O Si O O O O O O Si O O Si O Hf O O O O Hf Hf O O Hf O O Hf O O Hf O Hf O O O O O Hf O Hf O O O O O O O Hf O O O Hf Hf Hf O O Hf O Hf Hf O O O Hf Hf Hf O O O O O O Hf Hf Hf O O Hf O O O O O O Hf O Be O O Be Be O Be Be O Ge O O O O Ge O Be", "tags": "000101110101011001100000000101101110000000101101110011000101111110111101122221211211221121212222121122221221211221121212221111222112111211111212111111111111111111", "positions_angstrom": [[1.98, 3.914, 7.96], [7.871, 2.614, 8.078], [5.545, 5.747, 6.582], [5.273, 8.249, 10.498], [4.013, 0.08, 6.001], [1.17, 0.862, 12.269], [3.995, 5.612, 10.574], [10.363, 6.066, 11.196], [9.98, 6.447, 5.2], [7.209, 10.388, 17.449], [4.756, 4.007, 8.349], [6.357, 1.208, 10.807], [0.583, 4.335, 8.689], [7.3, 9.607, 9.513], [4.179, 8.878, 11.51], [0.914, 9.46, 8.939], [7.845, 2.907, 6.462], [0.705, 5.145, 10.102], [2.078, 10.426, 9.551], [8.814, 4.104, 5.941], [8.344, 1.584, 5.627], [6.611, 7.559, 8.259], [1.002, 4.284, 5.546], [5.262, 9.753, 6.618], [1.362, 9.98, 6.425], [8.335, 0.04, 6.149], [10.143, 5.045, 6.04], [3.356, 7.723, 15.466], [5.351, 8.254, 5.994], [7.779, 4.81, 11.029], [10.233, 1.128, 13.021], [2.798, 0.661, 8.253], [10.245, 5.314, 12.65], [7.624, 0.247, 10.597], [1.976, 2.188, 12.804], [9.176, 7.733, 5.838], [5.084, 4.227, 6.78], [10.095, 8.07, 7.135], [2.203, 3.553, 6.372], [0.196, 9.522, 7.49], [6.27, 3.27, 6.212], [4.989, 9.603, 8.205], [5.4, 1.794, 14.215], [9.394, 0.018, 7.404], [8.893, 1.014, 9.949], [4.83, 4.351, 9.938], [2.123, 1.965, 6.067], [4.053, 6.029, 12.159], [8.188, 10.048, 11.919], [6.353, 4.809, 10.289], [6.756, 10.362, 6.489], [8.835, 9.25, 5.22], [3.209, 7.572, 12.111], [4.764, 9.714, 12.708], [10.26, 2.956, 8.862], [2.582, 0.539, 6.654], [6.294, 7.138, 6.711], [3.111, 9.605, 10.502], [7.734, 7.048, 6.03], [2.28, 8.877, 15.46], [8.473, 3.45, 10.564], [8.95, 5.021, 13.621], [8.782, 6.065, 10.671], [3.531, 4.628, 12.914], [1.319, 0.858, 10.654], [10.331, 5.324, 7.642], [4.267, 3.053, 10.771], [0.569, 7.478, 11.485], [8.836, 2.481, 9.358], [6.945, 1.626, 13.777], [3.7, 4.014, 5.963], [6.014, 8.752, 9.158], [5.256, 7.643, 19.225], [1.779, 7.359, 21.272], [5.276, 0.676, 22.8], [0.028, 0.989, 20.974], [5.275, 3.483, 22.738], [1.513, 4.881, 18.461], [8.779, 2.109, 21.268], [8.212, 0.17, 13.748], [1.854, 3.546, 15.234], [1.776, 0.676, 22.795], [3.369, 3.488, 18.613], [7.039, 2.454, 17.116], [5.28, 8.736, 22.746], [5.28, 7.36, 21.277], [4.887, 10.04, 18.173], [1.678, 2.32, 19.115], [3.529, 10.025, 22.372], [2.083, 7.305, 19.28], [0.03, 10.027, 22.37], [4.589, 2.035, 12.841], [3.528, 0.99, 20.98], [8.779, 5.924, 22.798], [5.274, 5.922, 22.8], [7.032, 8.768, 20.795], [0.346, 2.403, 14.659], [0.028, 6.242, 20.978], [8.702, 1.203, 17.253], [5.449, 6.496, 12.84], [1.777, 5.923, 22.793], [3.528, 6.243, 20.978], [1.775, 3.483, 22.733], [7.028, 6.244, 20.985], [4.756, 8.254, 14.865], [3.522, 3.513, 20.783], [0.026, 4.772, 22.362], [5.475, 5.648, 15.484], [0.028, 8.763, 20.792], [5.856, 5.183, 18.499], [1.523, 0.941, 17.426], [3.524, 4.773, 22.364], [5.277, 2.108, 21.271], [8.788, 2.238, 19.134], [3.377, 1.839, 17.329], [7.03, 10.026, 22.376], [5.219, 2.477, 19.018], [1.777, 2.108, 21.264], [5.344, 1.199, 17.141], [1.782, 8.734, 22.741], [8.777, 3.484, 22.736], [0.023, 3.514, 20.779], [3.535, 4.47, 15.086], [6.521, 7.09, 14.461], [10.424, 3.712, 18.679], [10.075, 10.334, 17.936], [7.026, 3.517, 20.785], [7.028, 0.994, 20.986], [8.78, 8.735, 22.75], [8.807, 4.774, 18.46], [4.956, 2.91, 15.284], [7.026, 4.774, 22.369], [7.14, 3.731, 18.706], [3.497, 8.653, 18.72], [8.719, 8.164, 19.102], [8.783, 0.677, 22.797], [6.841, 8.684, 18.47], [0.026, 2.416, 17.055], [6.56, 7.43, 16.938], [1.418, 0.72, 15.417], [9.202, 0.978, 15.359], [3.537, 8.766, 20.79], [0.297, 7.4, 17.657], [8.78, 7.362, 21.278], [7.677, 4.65, 12.636], [1.297, 6.43, 18.31], [2.854, 6.346, 14.854], [5.115, 0.436, 15.146], [1.645, 8.264, 12.143], [1.794, 9.966, 14.567], [3.816, 4.743, 17.143], [5.325, 9.569, 14.196], [5.228, 1.949, 11.392], [8.351, 6.31, 14.409], [5.242, 6.138, 17.176], [1.615, 9.831, 12.921], [3.799, 7.38, 17.071], [1.874, 9.824, 18.525], [9.425, 3.784, 14.537], [10.388, 8.742, 18.667], [7.014, 9.13, 14.292], [3.378, 3.024, 12.324]]}, "structure_after_r2SCAN": {"cell_angstrom": [10.5, 10.5, 28.0], "elements": "O O O O O Si O Si O O O O Si O Si O Si O Si O O O O Si O Si Si Si O Si O O O Si O Si Si O Si Si O O Si O O Si O Si O O O O O O O Si Si O O O O Si O O O O O O Si O O Si O Hf O O O O Hf Hf O O Hf O O Hf O O Hf O Hf O O O O O Hf O Hf O O O O O O O Hf O O O Hf Hf Hf O O Hf O Hf Hf O O O Hf Hf Hf O O O O O O Hf Hf Hf O O Hf O O O O O O Hf O Be O O Be Be O Be Be O Ge O O O O Ge O Be", "tags": "000101110101011001100000000101101110000000101101110011000101111110111101122221211211221121212222121122221221211221121212221111222112111211111212111111111111111111", "positions_angstrom": [[1.98, 3.914, 7.96], [7.871, 2.614, 8.078], [5.545, 5.747, 6.582], [5.277, 8.242, 10.476], [4.013, 0.08, 6.001], [1.148, 0.868, 12.206], [3.96, 5.605, 10.512], [10.345, 6.066, 11.177], [9.98, 6.447, 5.2], [7.183, 10.344, 17.321], [4.756, 4.007, 8.349], [6.348, 1.187, 10.759], [0.583, 4.335, 8.689], [7.31, 9.611, 9.458], [4.168, 8.854, 11.469], [0.914, 9.46, 8.939], [7.845, 2.907, 6.462], [0.698, 5.137, 10.106], [2.078, 10.424, 9.528], [8.814, 4.104, 5.941], [8.344, 1.584, 5.627], [6.611, 7.559, 8.259], [1.002, 4.284, 5.546], [5.262, 9.753, 6.618], [1.362, 9.98, 6.425], [8.335, 0.04, 6.149], [10.143, 5.045, 6.04], [3.323, 7.678, 15.344], [5.351, 8.254, 5.994], [7.765, 4.806, 11.031], [10.202, 1.126, 12.932], [2.798, 0.661, 8.253], [10.24, 5.318, 12.637], [7.625, 0.239, 10.548], [1.95, 2.191, 12.753], [9.176, 7.733, 5.838], [5.084, 4.227, 6.78], [10.095, 8.07, 7.135], [2.203, 3.553, 6.372], [0.196, 9.522, 7.49], [6.27, 3.27, 6.212], [4.989, 9.603, 8.205], [5.366, 1.739, 14.137], [9.394, 0.018, 7.404], [8.899, 1.024, 9.95], [4.818, 4.343, 9.92], [2.123, 1.965, 6.067], [4.029, 6.012, 12.093], [8.171, 10.0, 11.858], [6.328, 4.795, 10.315], [6.756, 10.362, 6.489], [8.835, 9.25, 5.22], [3.19, 7.551, 12.061], [4.745, 9.693, 12.666], [10.26, 2.956, 8.862], [2.582, 0.539, 6.654], [6.294, 7.138, 6.711], [3.084, 9.579, 10.484], [7.734, 7.048, 6.03], [2.255, 8.836, 15.347], [8.461, 3.446, 10.572], [8.955, 5.025, 13.616], [8.76, 6.061, 10.668], [3.515, 4.595, 12.834], [1.333, 0.886, 10.604], [10.331, 5.324, 7.642], [4.248, 3.034, 10.728], [0.541, 7.485, 11.451], [8.835, 2.49, 9.355], [6.918, 1.577, 13.719], [3.7, 4.014, 5.963], [6.019, 8.754, 9.139], [5.211, 7.584, 19.092], [1.736, 7.321, 21.133], [5.233, 0.638, 22.661], [-0.015, 0.952, 20.835], [5.232, 3.445, 22.599], [1.469, 4.848, 18.326], [8.736, 2.071, 21.128], [8.189, 0.125, 13.673], [1.843, 3.492, 15.195], [1.733, 0.638, 22.656], [3.336, 3.438, 18.478], [7.012, 2.409, 16.992], [5.237, 8.698, 22.607], [5.236, 7.322, 21.138], [4.88, 9.982, 18.087], [1.633, 2.286, 18.989], [3.486, 9.987, 22.232], [2.039, 7.258, 19.15], [-0.013, 9.989, 22.231], [4.552, 1.986, 12.771], [3.485, 0.953, 20.841], [8.736, 5.886, 22.658], [5.231, 5.885, 22.661], [6.989, 8.73, 20.656], [0.325, 2.382, 14.57], [-0.015, 6.205, 20.839], [8.667, 1.159, 17.137], [5.433, 6.461, 12.754], [1.734, 5.885, 22.654], [3.485, 6.205, 20.838], [1.732, 3.445, 22.594], [6.985, 6.206, 20.846], [4.738, 8.197, 14.775], [3.479, 3.475, 20.644], [-0.017, 4.734, 22.223], [5.461, 5.585, 15.377], [-0.015, 8.725, 20.653], [5.839, 5.146, 18.366], [1.494, 0.904, 17.306], [3.481, 4.735, 22.225], [5.234, 2.071, 21.132], [8.752, 2.207, 19.008], [3.355, 1.78, 17.238], [6.986, 9.988, 22.237], [5.195, 2.436, 18.9], [1.734, 2.07, 21.125], [5.329, 1.148, 17.045], [1.738, 8.696, 22.602], [8.734, 3.447, 22.597], [-0.02, 3.476, 20.64], [3.509, 4.42, 14.98], [6.517, 7.041, 14.38], [10.393, 3.675, 18.537], [10.04, 10.311, 17.861], [6.983, 3.479, 20.646], [6.985, 0.956, 20.847], [8.737, 8.697, 22.61], [8.778, 4.732, 18.319], [4.92, 2.853, 15.207], [6.983, 4.736, 22.23], [7.116, 3.696, 18.569], [3.456, 8.605, 18.577], [8.663, 8.114, 18.968], [8.74, 0.639, 22.658], [6.782, 8.643, 18.336], [-0.009, 2.366, 16.934], [6.516, 7.393, 16.807], [1.399, 0.686, 15.314], [9.194, 0.922, 15.264], [3.494, 8.729, 20.651], [0.258, 7.372, 17.526], [8.736, 7.324, 21.138], [7.67, 4.659, 12.644], [1.261, 6.395, 18.162], [2.821, 6.296, 14.748], [5.09, 0.381, 15.072], [1.632, 8.277, 12.065], [1.772, 9.94, 14.465], [3.78, 4.71, 17.04], [5.319, 9.514, 14.128], [5.208, 1.921, 11.329], [8.371, 6.316, 14.405], [5.2, 6.101, 17.053], [1.586, 9.83, 12.846], [3.76, 7.327, 16.95], [1.857, 9.787, 18.379], [9.415, 3.776, 14.523], [10.323, 8.697, 18.538], [6.989, 9.091, 14.225], [3.36, 2.994, 12.243]]}, "run_times": ["melt and quench of 2 cells with the learned potential PET-MAD, 64 runs (162 atoms): 2,275 to 5,627 s each on 4 vCPUs (AMD EPYC, Intel Xeon).", "r²SCAN relaxation, 128 runs (162 atoms): 109 to 960 s each on 16 vCPUs (AMD EPYC, Intel Xeon).", "HSE06 single point, 4 runs (162 atoms): 334 to 816 s each on 16 vCPUs (AMD EPYC, Intel Xeon)."]}